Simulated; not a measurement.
{"step": "TiBr* → Ti* + Br*", "face": "γ-TiAl(110)", "about": "Part of a network of reactions for the thermal atomic layer deposition of TiAl on itself. The slab was cut from the crystal at rev-vdW-DF2's lattice (a = 2.808, c = 4.064 Å), and is 8.4 Å thick, with its lowest 57% of atoms held and Al outermost. Its indices are those of the usual four-atom cell, whose a is √2 times that one. In rev-vdW-DF2 it had the lowest surface energy, by only 1 to 3%, of 8 endings of 5 low-index faces that aren't polar, each in its smallest cell, at chemical potentials midway between those of the film's equilibria with its two neighbouring solids. In rev-vdW-DF2's tests of this slab with Cl, CO and an adatom, a finer k-mesh than the energies' moved an energy of adsorption by up to 0.02 eV (1.3%), a wider cell (where the site was the same) by 0.02 eV (1.4%), and more held layers by 0.09 eV (6.0%), where the percentages are of those energies' mean size. The film is taken to be this form of the crystal, though it may grow in another, or be amorphous. The clean slab has no moment in rev-vdW-DF2, but r²SCAN+rVV10 has a magnetic state that is 5 meV an atom lower, which isn't used.", "method": "Plane-wave PAW DFT in our DFT code. rev-vdW-DF2 made the structures and vibrations, from starts that learned potentials proposed, and r²SCAN+rVV10, optB88-vdW and RPBE are single points on those structures. optB88-vdW is close kin to rev-vdW-DF2, so their agreement shows little, and RPBE has no dispersion, so it binds large fragments too weakly. A star marks what is adsorbed. Each fragment is alone in its cell on a clean face, where a film that grows is crowded and rough. Energies are electronic, with no zero-point energy unless they say so. The slab is Al48Ti36, with its lowest 48 atoms held, in a cell of 1.37 nm² by 25 Å, with a dipole correction. Its k-mesh is 2×2 shifted for structures and 3×3 for energies, which are extrapolated from a Gaussian smearing of 0.2 eV. Each energy had a search for lower electronic states. rev-vdW-DF2's also tested for a magnet, and the other methods have spin only where it found one. Wavenumbers are with the slab held still, so by the reduced mass the stretch of a bond to one of its atoms is too low, by up to about half where that atom is much the lighter. Reactants and products are each at their lowest found, and apart, from runs that aren't among those timed here. Atoms count as bonded within 1.22 times the sum of their covalent radii plus 0.1 Å, and hollows of different stacking aren't told apart.", "search": "The learned potential PET-MAD began 18 scans and 40 guesses with the bonds half made, and refined the lowest, which it also tried at 24 other places. Another learned potential climbed from 32 copies of the lowest tops. DFT tried 4 of the lowest paths, and a lower one may exist. Moves between sites and conformers are taken to be faster than the step. One calculator jumped between all these structures, which is the likely cause of any warning on its trajectory's energy.", "known_errors": ["Against 15 barriers of small molecules on Ru, Rh, Ir and NiAl, derived from measurements (three are those of functionals that match molecular beams, one of them RPBE), the mean absolute error was 0.41 eV (46% of the mean size) in rev-vdW-DF2, 0.50 (55%) in r²SCAN+rVV10, 0.35 (39%) in optB88-vdW and 0.16 (18%) in RPBE. On average rev-vdW-DF2 put the 7 from the gas 0.56 eV (77%) too low, the 5 splittings on the surface 0.29 eV (31%) too low and the 3 recombinations 0.28 eV (22%) too high. In rev-vdW-DF2, 29 differences between them of over 0.2 eV (0.87 on average) were 58% off, and 86% had the right sign. So rev-vdW-DF2 missed our pass mark (0.2 eV and 25%, with differences under 50% off and 85% right in sign). RPBE met it. Trends between faces are barely tested. No measured case had a halogen, a precursor or a large ligand, or was on Mo or a silicide.", "In all 26 whole reactions that were checked against tabulated enthalpies (of metal halides, carbonyls and RuO₄), all four methods put the way from the gaseous precursor to the film too far uphill, by a mean 1.6 to 1.9 eV a molecule (47% to 57% of the mean size). Their spread doesn't show this error, and how it's shared among the steps is unknown.", "A random 162 steps were searched again on PET-MAD alone, about three times as hard and from another seed. In rev-vdW-DF2 its top was over 0.1 eV lower (about 14% of a typical barrier) in 24, and that much higher in 11. Only 10 of the lower ones were converged saddles that lead to the products, and those were at most 0.5 eV lower.", "As a test of the program alone, VASP made r²SCAN+rVV10 single points on the same structures for 1099 steps of smaller fragments without spin. Its barriers differed from our DFT code's by a mean 0.004 eV (0.6% of their mean size), and by at most 0.03."], "outcome": "The top is a saddle that was converged on DFT's forces, with a negative curvature along its mode. DFT relaxations from its two sides gave the structures before and after it. Those could stop at 0.05 eV/Å, so either may be a shelf and no true minimum.", "top_above_the_reactants_eV": {"rev-vdW-DF2": 0.9, "r²SCAN+rVV10": 1.01, "optB88-vdW": 0.88, "RPBE": 0.87, "range": "0.14 eV, 15% of their mean size (0.13 eV without RPBE)"}, "reaction_energy_eV": {"rev-vdW-DF2": 0.86, "r²SCAN+rVV10": 0.97, "optB88-vdW": 0.87, "RPBE": 0.9, "range": "0.11 eV, 12% of their mean size (0.11 eV without RPBE)", "signs": "agree"}, "rates": {"about": "By transition-state theory, at kT/h over the highest in free energy of the top and the two sides, with no tunnelling, diffusion or count of equivalent paths. Where two fragments meet, a constant is per site, and is to be multiplied by both coverages. The adsorbate's atoms vibrate harmonically on a rigid slab, with imaginary modes and those under 50 cm⁻¹ raised to that, which understates the entropy of what is loosely bound.", "°C": [200, 300, 400], "forward": {"rev-vdW-DF2_zero_point_change_to_the_top_eV": -0.01, "rev-vdW-DF2_prefactor_over_the_top_at_300_°C_per_s": "1.5e+12", "log10_rate_constant_per_s": {"rev-vdW-DF2": [2.6, 4.3, 5.5], "r²SCAN+rVV10": [1.5, 3.3, 4.7], "optB88-vdW": [2.8, 4.5, 5.6], "RPBE": [3.0, 4.6, 5.7], "range": [1.5, 1.3, 1.0], "range_without_RPBE": [1.3, 1.2, 0.9]}}, "backward": {"rev-vdW-DF2_zero_point_change_to_the_top_eV": 0.0, "rev-vdW-DF2_prefactor_over_the_top_at_300_°C_per_s": "1.7e+12", "log10_rate_constant_per_s": {"rev-vdW-DF2": [11.9, 11.9, 12.0], "r²SCAN+rVV10": [11.8, 11.9, 11.9], "optB88-vdW": [12.1, 12.1, 12.2], "RPBE": [12.6, 12.6, 12.5], "range": [0.8, 0.7, 0.6], "range_without_RPBE": [0.3, 0.2, 0.3]}}}, "in_rev-vdW-DF2": {"apart": {"TiBr*": "Ti to 4 Al and 1 Ti; Br to 1 Al", "Ti*": "Ti to 4 Al and 1 Ti", "Br*": "Br to 2 Al"}, "along_the_path": {"before": {"eV_against_the_top_on_the_structures_mesh": -0.89, "parting_Ti1–Br2_Å": 2.5, "bonded": "Ti to 4 Al and 1 Ti; Br to 1 Al"}, "top": {"eV_against_the_top_on_the_structures_mesh": 0.0, "parting_Ti1–Br2_Å": 4.16, "bonded": "Ti to 4 Al and 1 Ti; Br to 1 Al"}, "after": {"eV_against_the_top_on_the_structures_mesh": -0.02, "parting_Ti1–Br2_Å": 4.88, "bonded": "Ti to 4 Al and 1 Ti; Br to 1 Al"}}, "at_the_top": {"bonds_to_the_slab_Å": {"Ti1–Ti(s)": [2.46], "Ti1–Al(s)": [2.75, 2.75, 2.75, 2.76], "Br2–Al(s)": [2.42]}, "bader_charge_e": -0.25, "bader_charges_e": {"Ti1": 0.54, "Br2": -0.79}, "work_function_eV": {"clean": 4.29, "with_it": 4.42}, "d_band_centre_of_the_bonded_atoms_when_clean_eV": 1.13, "moment_of_the_cell_μB": 0.58, "largest_move_of_a_slab_atom_Å": 0.21, "wavenumbers_cm-1": "19i 29 120 149 186 189", "structure_Å": "Ti1 0.00 0.00 1.06; Br2 1.82 3.45 2.50; Ti(s) 0.00 -0.02 -1.40; Al(s) -2.13 1.39 0.02; Al(s) 2.14 1.34 -0.02; Al(s) 2.13 -1.43 0.03; Al(s) -2.13 -1.41 0.03; Al(s) 2.04 4.18 0.20"}}, "notes": ["In RPBE the top lies below the reactants or the products, so the barrier is only the rise to the higher of those."], "doubts": ["Some of these results are doubtful; see the notes after them."], "notes_on_the_results": {"doubts": ["TiBr* has a moment, but r²SCAN+rVV10 would make the whole slab a magnet. So that method ran without spin, and its energy includes rev-vdW-DF2's change with spin, of -0.04 eV.", "Ti* has a moment, but r²SCAN+rVV10 would make the whole slab a magnet. So that method ran without spin, and its energy includes rev-vdW-DF2's change with spin, of -0.03 eV.", "The top has a moment, but r²SCAN+rVV10 would make the whole slab a magnet. So that method ran without spin, and its energy includes rev-vdW-DF2's change with spin, of -0.05 eV."]}, "run_times": ["a search for a fragment's poses with the learned potential PET-MAD (86 atoms): 140 s on 16 vCPUs (Intel Xeon).", "a search for a step's saddles with the learned potential PET-MAD (86 atoms): 653 s on 16 vCPUs (AMD EPYC).", "rev-vdW-DF2 search for a saddle and its ends in our DFT code, with the learned potential PET-MAD choosing the steps, 2 runs (86 atoms): 485 to 1,016 s each on 16 vCPUs (AMD EPYC).", "rev-vdW-DF2 relaxation of a slab in our DFT code (84 atoms): 24 s on 16 vCPUs (AMD EPYC).", "rev-vdW-DF2 single point on a slab in our DFT code, with a search for lower electronic states, 4 runs (84 to 86 atoms): 22 to 266 s each on 16 vCPUs (AMD EPYC).", "r²SCAN+rVV10 single point on a slab in our DFT code, with a search for lower electronic states, 2 runs (84 to 86 atoms): 85 to 254 s each on 16 vCPUs (AMD EPYC, Intel Xeon).", "optB88-vdW single point on a slab in our DFT code, with a search for lower electronic states, 2 runs (84 to 86 atoms): 35 to 255 s each on 16 vCPUs (AMD EPYC).", "RPBE single point on a slab in our DFT code, with a search for lower electronic states, 2 runs (84 to 86 atoms): 26 to 295 s each on 16 vCPUs (AMD EPYC).", "searches for saddles and their ends with a learned potential, and not DFT (86 atoms): 18 s on one shared H100.", "rev-vdW-DF2 force constants of an adsorbate by finite differences in our DFT code (86 atoms): 305 s on 16 vCPUs (AMD EPYC)."]}